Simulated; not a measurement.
{"formula": "Li3HoSb2", "space_group": "P-3m1", "property": "point defect", "of": {"defect": "Mg on Li's site", "site": ["Li", "2d", "1/3", "2/3", 0.1478]}, "method": {"name": "HSE06 supercell at one k-point, with the atoms held where r²SCAN left them after a search in PBEsol, and corrected for its size", "program": "VASP 6.6.1, with our DFT code for the band gap and the permittivities, and pydefect 0.10.1 for the correction", "known_error": "Twenty donors' levels were 0.13 eV from measured ones on average, but the eight deeper than 0.1 eV were 0.3 off and the worst 1.2; those tests had no host whose gap r²SCAN closes."}, "notes": ["Charges from +1 to −1 were calculated, in a supercell of 54 atoms whose images lie 10.6 Å apart. There, at one mean-value k-point, away from Γ, VASP relaxed eleven defect structures with PBEsol, and then, with r²SCAN, the best at each charge that the defect held. A relaxation stops, often at its first step in the second functional, once it is predicted to gain under 4 meV more in the first or 8 meV in the second, and that gain is counted. One that runs out of steps may have up to 50 meV left. The size correction (after Kumagai and Oba) uses a static permittivity of 24 to 27 by axis, from our DFT code's perturbation theory with r²SCAN. That functional gives this crystal next to no gap, so the permittivity is a rough one, from a coarse k-mesh that avoids the points of high symmetry. Of two sites it is on the one that is lowest at a charge of +1, by 0.02 eV in PBEsol. Its other charges were started only there, and on another site its levels may differ.", "A shallow level's depth isn't the hybrid's own, since the model takes its mass and permittivity from the study in r²SCAN.", "The remaining notes are on the crystal's structure and ground state.", "Ho is calculated as trivalent, with its 4f electrons held in the core, so their moment and levels are left out. Its PAW file is pslibrary's, regenerated with an added f projector that was set by agreement with VASP.", "The ground state's values with spin–orbit coupling are our DFT code's without it, plus the changes that VASP finds in r²SCAN, since our DFT code can't add it with our PAW files that hold 4f electrons in the core."], "caution": "Some of these results are doubtful; see the notes after them.", "structure": {"cell": {"a": 4.519, "c": 7.15}, "sites": [["Li", "1a", 0, 0, 0], ["Li", "2d", "1/3", "2/3", 0.1478], ["Ho", "1b", 0, 0, 0.5], ["Sb", "2d", "1/3", "2/3", 0.7469]], "relaxed_in": "r²SCAN", "starting_structure": "a calculated one from the Materials Project"}, "values": {"host_band_gap_eV": 0.14, "stable_charges": [1, 0], "transition_levels": [{"charges": "+1/0", "above_valence_band_eV": 0.14, "below_conduction_band_eV": 0.0, "kind": "shallow donor"}]}, "ground_state": {"method": "r²SCAN", "program": "our DFT code", "energy_above_hull_meV_per_atom": 0, "magnetic_order_without_4f_moments": "none"}, "notes_on_the_results": {"notes": ["VASP then ran HSE06 on two of the defect's structures and on the perfect cell, with the atoms held. Those are the states that were stable in r²SCAN or might become so, and the hybrid hasn't tested any other charge. The valence-band top is the perfect cell's highest level, moved by r²SCAN's step from its k-point to the true top, and the gap of 0.1 eV is HSE06's by our DFT code. Spin–orbit coupling is left out, and may narrow that gap by up to a few tenths of an eV. The 4f electrons of Ho are held in the core, so any band edge, level or trapping that they would bring is left out.", "As the Fermi level rises through the gap, the defect's charge goes from +1 to 0. (+1/0) is shallow: no deeper state of its electron was found, and a hydrogen-like model with a calculated band mass of 0.32 free-electron masses binds it by under 0.01 eV. No negative state was found to be stable in the gap.", "Counting from the valence-band top, the study from r²SCAN's energies, in the same gap, has (+1/0) shallow, under 0.01 eV from the conduction-band bottom by a hydrogen-like model.", "At a charge of +1, it has 4 Sb at 2.76 to 2.87 Å and 6 Li at 2.95 to 3.37 Å, where Li had 4 Sb at 2.72 to 2.87 Å and 6 Li at 2.81 to 3.36 Å.", "In HSE06 some of the charge is in a band at a charge of 0, so that state is left out.", "At a charge of −1 the extra electrons spread widely from each of the search's usual starting structures that settled in PBEsol, whose conduction band lies too low. So four distorted starting structures were relaxed again at a k-point where that band lies 0.09 eV higher. None gave a settled structure with those electrons localised in the gap. A DX centre isn't ruled out.", "These further numbers aren't settled. A state at a charge of 0 isn't counted, since some of the charge is in a band. If it is counted, then by HSE06's own states, at +1 and 0, (+1/0) lies 0.13 eV inside the conduction band. The energy of so spread an electron depends on the cell. At its one k-point, the perfect crystal's lowest empty level lies 0.40 eV above the conduction-band bottom, and the electron gains up to 0.11 eV by exchange with itself.", "With so narrow a gap in r²SCAN the bands are far from parabolic, so the band mass is rough, and so is a shallow level's depth. Only the nearest neighbours are listed, so longer bonds may be left out.", "In r²SCAN the crystal's bands meet or nearly do, so its step to the valence-band top is rough.", "The remaining notes are on the crystal's structure and ground state.", "The ground state's bands, in r²SCAN, touch or overlap only slightly, and that functional can close a real gap."]}, "run_times": {"this_property": ["Our DFT code, r²SCAN single point, 2 runs (6 atoms): 8 s (100 k-points) and 14 s (384 k-points) on 4 vCPUs (Intel Xeon).", "Our DFT code, HSE06 single point with band energies (6 atoms, 144 k-points, bands at 3 k-points): 39 s on 16 vCPUs (Intel Xeon).", "Our DFT code, r²SCAN single point with band energies (6 atoms, 196 k-points, bands at 4 k-points): 10 s on 4 vCPUs (Intel Xeon).", "Our DFT code, r²SCAN DFPT permittivity and Born charges with their ground state (6 atoms, 75 k-points): 3.1 min on 4 vCPUs (Intel Xeon).", "Our DFT code, r²SCAN DFPT Γ-point phonons with their ground state (6 atoms, 75 k-points): 7.6 min on 4 vCPUs (Intel Xeon).", "pydefect, finite-size charge corrections, 11 runs: 2 s each on 4 vCPUs, summing to 22 s.", "Its runs, timed or not, include those on the perfect crystal, and the semilocal search for the defect's structures."]}}